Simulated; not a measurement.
{"formula": "Rh2Zn", "space_group": "C2/m", "property": "band gap", "method": {"name": "HSE06, without phonons or spin–orbit coupling", "program": "dft", "known_error": "In our tests HSE06 closed several narrow gaps, of up to 0.3 eV, and an optical one of 0.75 eV. A zero can also be false where the real crystal has a lower symmetry."}, "structure": {"cell": {"a": 9.724, "b": 2.728, "c": 6.399, "beta": 105.76}, "sites": [["Rh", "4i", 0.1392, 0, 0.0195], ["Rh", "4i", 0.1938, 0, 0.635], ["Zn", "4i", 0.4712, 0, 0.6961]], "relaxed_in": "r²SCAN", "starting_structure": "a calculated one from the Alexandria database"}, "values": {"band_gap_eV": 0.0}, "ground_state": {"method": "r²SCAN", "program": "dft", "energy_above_hull_meV_per_atom": 75, "band_gap_eV": 0.0, "magnetic_order": "none"}, "run_times": {"this_property": ["HSE06 single point with band energies (6 atoms, 225 k-points, bands at 14 k-points): 24 s on 16 vCPUs (Intel Xeon)."]}}